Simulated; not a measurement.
{"material": "amorphous SiO₂/largely crystalline HfO₂ with an oxide layer of 75% U and 25% B", "family": "dipole layers between amorphous silica and largely crystalline hafnia", "design": {"dopant": "U", "codopant": "B", "share": 25}, "added_cations_1e14_per_cm2": {"B": 1.81, "U": 5.44}, "method": "Learned potentials made this structure. NEP89 quenched the two films, and PET-MAD relaxed them, and then, with every mass set to 25 u, melted the middle of the stack at 5000 K, held it at 3200 K for 4.5 ps, cooled it to 1400 K in 9 ps and then to 100 K, and relaxed it. r²SCAN at 500 eV (PAW, Γ point, dipole correction) then relaxed it for up to 12 steps, towards 0.12 eV/Å. Atoms tagged 0 stayed where the potentials put them, and those tagged 2 moved as one body. The undoped stacks' and crystalline oxides' values were calculated beforehand in the DFT code, with the same PAW files. A threshold shift is the vacuum step of a blank, which is the same stack with a layer of HfO₂, less this stack's.", "check_against_measurements": "This method missed its check: for six elements, differences between mean shifts were 0.32 V off, where 0.25 was allowed and predicting no change gives 0.44. That supports a large change's direction, and not its size. The other quantities are unchecked. No measured shift was compared for B. No measured shift was compared for U.", "limits": "There is no silicon channel, gate metal or fixed charge, and the layer was put at the interface by hand. The potentials have no explicit long-range electrostatics. PET-MAD's energies favour large dipoles more than r²SCAN's do, so it probably exaggerates differences between layers. The slab's free faces can set its gap. The melt's height is fixed by an assumed volume for each oxide, which the added thickness mostly repeats.", "note": "This is one small glass. Its step scatters from glass to glass by 0.6 to 1.2 V, depending on the layer, so only the mean of many is a prediction. A state's shares are as the DFT code divides it among the atoms, and another division would give other shares.", "zero_of_the_shifts": "The blank only adds HfO₂ to HfO₂, which should shift nothing, yet its vacuum step lies 0.26 ± 0.05 V from that of the stack with no layer, for an unknown cause. So the zero of these shifts is unsure by about that much, and those from the blank were mostly more negative than the measured ones.", "threshold_shift_of_all_cells_V": {"mean": -0.336, "standard_error": 0.064, "cells": 117, "mean_from_the_stack_with_no_layer": -0.076}, "left_out_of_the_mean_because": "the gap was under 0.2 eV", "r2SCAN": {"vacuum_step_hafnia_less_silica_eV": 0.442, "slab_gap_eV": 0.031, "highest_filled_state_shares": {"O": 0.96, "Si": 0.0, "Hf": 0.04, "B": 0.0, "U": 0.0}, "lowest_empty_state_shares": {"O": 0.08, "Si": 0.0, "Hf": 0.0, "B": 0.0, "U": 0.92}, "threshold_shift_V": -1.962, "largest_force_left_eV_per_angstrom": 0.196, "dopants": {"B": {"effective_coordination_number": 2.82, "oxygen_bond_angstrom": 1.368, "share_of_its_oxygens_on_Si": 0.17, "share_of_its_oxygens_on_Hf": 0.83}, "U": {"effective_coordination_number": 4.18, "oxygen_bond_angstrom": 1.995, "share_of_its_oxygens_on_Si": 0.35, "share_of_its_oxygens_on_Hf": 0.42}}, "Si_O_Si_bridges": 42, "oxygens_on_one_Si": 12, "O_O_bonds": 0}, "structure_from_the_learned_potentials": {"cell_angstrom": [10.5, 10.5, 30.0], "elements": "O Si O Si O O O Si O O Si Si O O Si Si O Si O Si O O O O O O Si O O Si Si O Si O O O O O O O O O Si O Si Si Si Si O O O O O O O O Si Si O O O O Si Si O O Si O O O O Si O O Hf O Hf O O O O O O O Hf Hf O Hf O O O O O O O O O O O Hf O Hf O O O Hf Hf O Hf O Hf O O O O Hf O O O O O Hf Hf Hf O Hf O Hf O O O O O Hf Hf O Hf Hf Hf O Hf O Hf O O O O B O O U U O O B O O O O O U O U O O O O U U O O O O", "tags": "10011010111001110001011000111001110010000001100101111000100010110011111012112111111111122212211122222221211122212221212122211111222121122221112211111111111111111111111111111", "positions_angstrom": [[6.195, 3.127, 19.309], [8.084, 5.656, 6.644], [2.458, 1.23, 7.841], [1.759, 3.12, 11.338], [4.132, 6.384, 10.024], [4.621, 7.228, 5.549], [2.473, 3.074, 9.883], [8.967, 0.831, 7.229], [3.614, 8.808, 11.234], [5.988, 8.062, 10.447], [8.77, 4.584, 14.059], [7.81, 8.662, 6.846], [7.625, 8.585, 8.479], [8.435, 6.801, 10.675], [1.382, 6.195, 12.17], [6.64, 9.216, 9.59], [8.011, 5.58, 8.273], [2.859, 3.557, 5.812], [8.404, 7.239, 6.318], [8.839, 6.961, 12.232], [5.014, 1.647, 7.287], [10.362, 6.573, 12.545], [0.269, 2.485, 11.117], [6.356, 9.006, 6.214], [0.539, 3.223, 8.009], [4.599, 8.04, 8.013], [6.493, 2.79, 11.097], [9.396, 4.494, 10.269], [4.962, 6.87, 12.5], [5.016, 5.669, 5.964], [3.93, 6.607, 8.439], [7.399, 10.128, 10.697], [1.24, 7.376, 9.287], [1.629, 4.649, 11.821], [9.648, 1.973, 6.28], [4.716, 5.544, 7.541], [1.671, 0.396, 10.449], [10.43, 6.488, 8.997], [6.643, 5.344, 5.879], [5.637, 10.237, 8.803], [2.336, 6.854, 8.197], [2.965, 3.714, 7.423], [6.07, 1.26, 8.434], [8.093, 2.452, 11.09], [4.618, 7.529, 11.082], [10.417, 3.417, 6.49], [4.815, 8.59, 6.484], [2.236, 7.301, 14.936], [9.85, 0.458, 8.523], [7.186, 9.267, 16.454], [9.907, 10.014, 11.035], [1.198, 10.356, 13.448], [1.658, 7.084, 10.84], [3.967, 4.629, 5.217], [7.546, 1.38, 7.787], [0.984, 8.976, 9.088], [8.518, 9.912, 11.843], [3.644, 0.997, 6.698], [3.87, 9.921, 6.268], [9.304, 4.615, 6.26], [7.374, 3.726, 14.269], [1.226, 3.705, 5.508], [9.036, 5.851, 9.501], [9.419, 3.318, 11.353], [8.76, 9.914, 6.441], [3.258, 1.998, 5.452], [0.294, 10.295, 9.705], [8.465, 8.476, 12.608], [5.904, 2.299, 9.672], [9.551, 3.788, 12.892], [2.625, 2.183, 12.321], [2.073, 2.758, 8.375], [10.005, 2.598, 19.075], [3.032, 9.064, 22.962], [8.381, 3.618, 19.337], [5.386, 0.802, 17.588], [1.28, 7.95, 23.247], [8.041, 5.389, 20.336], [9.836, 5.091, 18.606], [8.228, 0.445, 13.077], [3.03, 7.097, 18.603], [8.169, 8.032, 20.931], [4.62, 1.874, 21.061], [0.722, 7.578, 15.485], [3.111, 6.326, 20.666], [2.602, 1.025, 20.746], [6.967, 10.067, 20.428], [10.031, 0.037, 24.35], [8.279, 4.135, 24.776], [4.778, 4.134, 24.783], [7.479, 3.981, 17.333], [8.282, 1.329, 24.725], [1.283, 9.389, 24.774], [4.776, 7.722, 21.16], [1.676, 3.655, 14.732], [2.499, 1.139, 15.811], [10.03, 9.064, 22.961], [8.279, 9.386, 24.776], [4.78, 6.577, 24.726], [3.032, 5.284, 24.352], [10.027, 1.287, 22.765], [3.032, 0.034, 24.353], [1.277, 6.578, 24.719], [8.058, 2.624, 21.102], [1.276, 1.33, 24.722], [1.652, 8.824, 19.337], [0.078, 5.968, 16.879], [3.953, 2.774, 17.352], [6.531, 0.035, 24.352], [3.033, 3.815, 22.961], [8.279, 2.699, 23.25], [4.738, 7.707, 17.059], [6.526, 3.816, 22.963], [3.032, 1.288, 22.77], [4.781, 9.385, 24.779], [1.165, 3.565, 19.218], [6.525, 6.538, 22.77], [4.26, 0.054, 13.296], [6.528, 9.066, 22.96], [1.701, 5.09, 20.295], [10.03, 6.537, 22.766], [8.279, 7.95, 23.25], [6.529, 5.284, 24.354], [3.354, 0.737, 17.682], [6.811, 7.1, 18.817], [8.93, 6.904, 19.181], [0.287, 7.508, 18.423], [6.706, 7.433, 16.818], [1.283, 4.136, 24.776], [3.032, 6.538, 22.768], [4.784, 1.328, 24.728], [1.517, 4.462, 17.284], [8.282, 6.576, 24.72], [8.404, 10.481, 17.39], [6.221, 6.407, 20.676], [10.031, 3.813, 22.961], [4.78, 7.948, 23.251], [1.282, 2.699, 23.248], [10.031, 5.284, 24.349], [1.459, 2.605, 21.127], [6.492, 1.473, 20.62], [1.048, 10.314, 20.398], [4.779, 2.697, 23.253], [6.529, 1.29, 22.768], [4.113, 4.314, 13.598], [6.262, 6.486, 15.004], [7.732, 1.473, 18.511], [7.911, 9.176, 20.172], [10.052, 0.103, 16.292], [4.771, 5.191, 20.44], [2.93, 0.127, 12.045], [5.758, 5.251, 13.574], [2.916, 6.468, 16.187], [2.331, 1.913, 18.88], [3.596, 7.116, 17.369], [8.664, 6.824, 17.099], [1.693, 7.798, 21.015], [1.958, 9.631, 17.291], [3.399, 10.083, 19.358], [7.595, 1.342, 15.844], [1.29, 10.014, 15.42], [8.669, 9.192, 18.987], [6.681, 1.366, 14.093], [2.26, 6.54, 13.498], [9.657, 5.008, 15.293], [5.24, 2.119, 15.036], [4.873, 4.542, 16.061], [3.14, 3.859, 15.721], [6.136, 2.624, 17.333], [2.888, 8.761, 14.791], [5.885, 1.803, 12.26], [8.067, 5.897, 13.211], [6.195, 4.284, 11.612]]}, "structure_after_r2SCAN": {"cell_angstrom": [10.5, 10.5, 30.0], "elements": "O Si O Si O O O Si O O Si Si O O Si Si O Si O Si O O O O O O Si O O Si Si O Si O O O O O O O O O Si O Si Si Si Si O O O O O O O O Si Si O O O O Si Si O O Si O O O O Si O O Hf O Hf O O O O O O O Hf Hf O Hf O O O O O O O O O O O Hf O Hf O O O Hf Hf O Hf O Hf O O O O Hf O O O O O Hf Hf Hf O Hf O Hf O O O O O Hf Hf O Hf Hf Hf O Hf O Hf O O O O B O O U U O O B O O O O O U O U O O O O U U O O O O", "tags": "10011010111001110001011000111001110010000001100101111000100010110011111012112111111111122212211122222221211122212221212122211111222121122221112211111111111111111111111111111", "positions_angstrom": [[5.636, 3.024, 19.042], [8.084, 5.656, 6.644], [2.458, 1.23, 7.841], [1.637, 3.08, 11.307], [4.118, 6.383, 10.02], [4.621, 7.228, 5.549], [2.443, 3.012, 9.9], [8.967, 0.831, 7.229], [3.593, 8.834, 11.194], [5.948, 8.065, 10.476], [8.48, 4.499, 13.918], [7.81, 8.662, 6.846], [7.625, 8.585, 8.479], [8.373, 6.843, 10.613], [1.253, 6.16, 12.094], [6.617, 9.193, 9.59], [8.011, 5.58, 8.273], [2.859, 3.557, 5.812], [8.404, 7.239, 6.318], [8.698, 6.914, 12.197], [5.014, 1.647, 7.287], [10.236, 6.533, 12.458], [0.153, 2.445, 11.057], [6.356, 9.006, 6.214], [0.539, 3.223, 8.009], [4.599, 8.04, 8.013], [6.357, 2.834, 11.046], [9.343, 4.502, 10.26], [4.816, 6.858, 12.541], [5.016, 5.669, 5.964], [3.93, 6.607, 8.439], [7.371, 10.114, 10.688], [1.234, 7.379, 9.277], [1.484, 4.628, 11.693], [9.648, 1.973, 6.28], [4.716, 5.544, 7.541], [1.628, 0.402, 10.439], [10.43, 6.488, 8.997], [6.643, 5.344, 5.879], [5.637, 10.237, 8.803], [2.336, 6.854, 8.197], [2.965, 3.714, 7.423], [6.07, 1.26, 8.434], [7.955, 2.471, 11.042], [4.58, 7.506, 11.109], [10.417, 3.417, 6.49], [4.815, 8.59, 6.484], [1.863, 7.208, 14.866], [9.85, 0.458, 8.523], [6.811, 9.223, 16.419], [9.863, 9.948, 11.016], [1.052, 10.272, 13.278], [1.636, 7.098, 10.831], [3.967, 4.629, 5.217], [7.546, 1.38, 7.787], [0.984, 8.976, 9.088], [8.476, 9.877, 11.836], [3.644, 0.997, 6.698], [3.87, 9.921, 6.268], [9.304, 4.615, 6.26], [7.134, 3.56, 14.099], [1.226, 3.705, 5.508], [9.022, 5.868, 9.498], [9.305, 3.294, 11.308], [8.76, 9.914, 6.441], [3.258, 1.998, 5.452], [0.257, 10.27, 9.706], [8.385, 8.447, 12.612], [5.829, 2.346, 9.599], [9.412, 3.721, 12.853], [2.461, 2.138, 12.345], [2.073, 2.758, 8.375], [9.428, 2.388, 18.772], [2.445, 8.899, 22.775], [7.864, 3.479, 19.178], [4.811, 0.825, 17.233], [0.693, 7.785, 23.06], [7.518, 5.257, 20.135], [9.397, 4.942, 18.479], [8.169, 0.444, 13.045], [2.6, 7.014, 18.462], [7.64, 7.891, 20.783], [4.056, 1.744, 20.834], [0.317, 7.509, 15.284], [2.593, 6.156, 20.513], [2.067, 0.905, 20.569], [6.436, 9.918, 20.251], [9.444, -0.128, 24.163], [7.692, 3.969, 24.589], [4.191, 3.969, 24.597], [7.069, 3.905, 17.168], [7.695, 1.164, 24.538], [0.695, 9.223, 24.587], [4.216, 7.572, 20.963], [1.282, 4.02, 14.396], [1.964, 1.192, 15.647], [9.442, 8.899, 22.774], [7.692, 9.221, 24.589], [4.192, 6.412, 24.54], [2.444, 5.119, 24.165], [9.44, 1.122, 22.579], [2.445, -0.132, 24.166], [0.69, 6.413, 24.532], [7.477, 2.479, 20.898], [0.689, 1.165, 24.536], [1.187, 8.668, 19.164], [-0.365, 5.856, 16.772], [3.39, 2.869, 17.133], [5.943, -0.13, 24.166], [2.446, 3.649, 22.774], [7.691, 2.534, 23.063], [4.336, 7.417, 16.848], [5.939, 3.65, 22.776], [2.445, 1.122, 22.583], [4.194, 9.22, 24.593], [0.586, 3.387, 19.081], [5.938, 6.373, 22.584], [4.164, -0.044, 13.317], [5.94, 8.901, 22.773], [1.191, 4.947, 20.043], [9.443, 6.372, 22.579], [7.692, 7.785, 23.063], [5.942, 5.118, 24.167], [2.827, 0.658, 17.528], [6.365, 7.036, 18.67], [8.471, 6.776, 19.073], [-0.169, 7.39, 18.245], [6.33, 7.359, 16.697], [0.696, 3.971, 24.589], [2.444, 6.372, 22.582], [4.196, 1.163, 24.542], [1.003, 4.204, 17.063], [7.694, 6.41, 24.533], [8.028, 10.419, 17.346], [5.689, 6.294, 20.496], [9.444, 3.647, 22.774], [4.193, 7.782, 23.064], [0.695, 2.534, 23.062], [9.444, 5.119, 24.162], [0.85, 2.441, 20.919], [5.926, 1.313, 20.44], [0.535, 10.193, 20.13], [4.192, 2.532, 23.066], [5.942, 1.124, 22.582], [3.796, 4.201, 13.249], [6.178, 6.354, 14.873], [7.114, 1.327, 18.378], [7.408, 9.045, 20.034], [9.615, -0.027, 16.073], [4.264, 5.071, 20.174], [2.877, 0.109, 12.02], [5.317, 5.106, 13.68], [2.402, 6.29, 16.125], [1.877, 1.86, 18.703], [3.166, 6.931, 17.24], [8.239, 6.706, 16.99], [1.146, 7.645, 20.813], [1.438, 9.601, 17.11], [2.93, 9.994, 19.144], [7.235, 1.292, 15.749], [0.835, 9.915, 15.226], [8.238, 9.096, 18.894], [6.477, 1.296, 13.936], [2.106, 6.513, 13.428], [9.269, 4.91, 15.221], [4.99, 2.063, 14.802], [4.539, 4.434, 15.663], [2.51, 3.627, 15.619], [5.69, 2.599, 17.082], [2.52, 8.689, 14.821], [5.716, 1.712, 12.1], [7.888, 5.819, 13.074], [6.002, 4.273, 11.601]]}, "run_times": ["melt and quench of 2 cells with the learned potential PET-MAD, 64 runs (173 atoms): 2,401 to 6,276 s each on 4 vCPUs (AMD EPYC, Intel Xeon).", "r²SCAN relaxation, 126 runs (173 atoms): 574 to 7,458 s each on 16 vCPUs (AMD EPYC, Intel Xeon).", "HSE06 single point, 4 runs (173 atoms): 693 to 2,666 s each on 16 vCPUs (AMD EPYC, Intel Xeon)."]}